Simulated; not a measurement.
{"formula": "Hf9InSn2", "space_group": "P4/mmm", "property": "plasma frequency and Fermi velocity", "method": {"name": "r²SCAN", "program": "The DFT code and BoltzTraP2 26.3.1", "known_error": "In our tests on 28 metals, its plasma frequencies missed the measured ones by 13% in the median and were mostly too high, most of all in the magnets Fe and FeSn, at 1.7 and 2.6 times the measured."}, "notes": ["BoltzTraP2 interpolated the bands from 1320 irreducible k-points. The sums over the Fermi surface are at 300 K, without spin–orbit coupling. The plasma frequency is Drude's, unscreened. All electrons are taken to have one mean free path λ, which isn't calculated. Correlations that make electrons heavier are left out."], "structure": {"cell": {"a": 4.412, "c": 13.267}, "sites": [["Hf", "1a", 0, 0, 0], ["Hf", "2e", 0, 0.5, 0.5], ["Hf", "2g", 0, 0, 0.3325], ["Hf", "4i", 0, 0.5, 0.1667], ["In", "1c", 0.5, 0.5, 0], ["Sn", "2h", 0.5, 0.5, 0.3345]], "relaxed_in": "r²SCAN", "starting_structure": "a calculated one from the Alexandria database"}, "values": {"plasma_frequency_eV": 2.97, "rms_fermi_velocity_1e5_m_per_s": 3.59, "resistivity_times_mean_free_path_1e-16_ohm_m2": 21.3, "lowest_plasma_frequency_eV": 2.58, "highest_plasma_frequency_eV": 3.15, "resistivity_times_mean_free_path_along_best_axis_1e-16_ohm_m2": 19.2, "resistivity_times_mean_free_path_along_worst_axis_1e-16_ohm_m2": 26.9}, "ground_state": {"method": "r²SCAN", "program": "dft", "energy_above_hull_meV_per_atom": 17, "magnetic_order": "none"}, "notes_on_the_results": {"notes": ["The plasma frequency is 3.15 eV in the ab plane and 2.58 along c, with a root mean square of 2.97. On their own k-mesh, these sums have 0.57 states per eV and atom at the Fermi level.", "The resistivity times λ is 19.2 × 10⁻¹⁶ Ω m² in the ab plane and 26.9 along c, with a harmonic mean of 21.3."]}, "run_times": {"this_property": ["r²SCAN single point with band energies, 9 runs (12 atoms, 243 k-points): from 13 s (bands at 44 k-points) to 98 s (bands at 1,320 k-points) on 16 vCPUs, summing to 6.5 min.", "BoltzTraP2, band interpolation and Boltzmann transport, 5 runs (12 atoms, 10 bands): from 3 s (44 irreducible k-points) to 15 s (1,320 irreducible k-points) on 4 vCPUs (AMD EPYC), summing to 30 s.", "Together these used 1.8 vCPU-hours."]}}